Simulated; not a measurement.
{"formula": "Ba2EuNbO6", "space_group": "Fm-3m", "property": "electronic permittivity and Born charges", "method": {"name": "HSE06 perturbation theory, with the ions held, on the structure from r²SCAN, in its magnetic order and averaged over that order's domains", "program": "dft", "known_error": "In our tests of HSE06 on 15 magnetic insulators, beside four in which it gave no value or didn't finish, the electronic permittivity was typically 6% from the measured one, and no crystal's mean error was much over 10%, except in two compounds of Eu, whose values were 20 and 51% too high."}, "notes": ["The indices and the reflectance, at normal incidence, hold well below the gap and above the vibrations, and the polarisability is by Clausius and Mossotti's relation.", "Tensors have x along a and y in the plane of a and b, and a Born tensor is that of the atom at its site's listed position, with a row for each direction of the field.", "The remaining notes are on the crystal's structure and ground state.", "A real form can lie above another if it is made at high pressure or temperature. DFT can also misrank two forms, as r²SCAN puts rutile above anatase, and hcp Co above bcc.", "r²SCAN puts Eu's filled 4f levels too high, which narrows the gap of a compound of divalent Eu or closes it, and its volume can be 5% too small. It also binds trivalent Eu too weakly, by about 0.6 eV for each Eu atom beyond its usual error, in our test against measurement.", "Beside the open 4f shell of trivalent Ce, Eu or Yb, the gap in r²SCAN usually opens at the 4f levels, and was 4 to 8 times too narrow in our tests on five oxides.", "r²SCAN can choose the wrong magnetic order, or give one to a crystal that really has none."], "caution": "Some of these results are doubtful; see the notes after them.", "structure": {"cell": {"a": 8.538}, "sites": [["Ba", "8c", 0.25, 0.25, 0.25], ["Eu", "4a", 0, 0, 0], ["Nb", "4b", 0.5, 0.5, 0.5], ["O", "24e", 0.2665, 0, 0]], "relaxed_in": "r²SCAN", "starting_structure": "a calculated one from the Materials Project"}, "values": {"electronic_permittivity": 4.29, "refractive_index": 2.07, "principal_refractive_indices": [2.072, 2.072, 2.072], "birefringence": 0.0, "reflectance_below_the_gap": 0.122, "electronic_polarisability_Å3_per_formula_unit": 19.4, "electronic_permittivity_tensor": [[4.29, 0, 0], [0, 4.29, 0], [0, 0, 4.29]], "born_charges_e": [{"site": "Ba", "mean": 2.73}, {"site": "Eu", "mean": 4.78}, {"site": "Nb", "mean": 6.98}, {"site": "O", "mean": -2.87, "tensor": [[-4.83, 0, 0], [0, -1.89, 0], [0, 0, -1.89]]}]}, "ground_state": {"method": "r²SCAN", "program": "dft", "energy_above_hull_meV_per_atom": 7, "magnetic_order": "ferromagnetic", "kind_of_order_is_decided_in_this_method": false}, "notes_on_the_results": {"notes": ["Where the gap without exact exchange is narrow or closed, as it is here, HSE06's electronic permittivity can be far off.", "The structure's stability wasn't tested in HSE06. In r²SCAN a vibration at Γ is imaginary, at 108i cm⁻¹.", "The remaining notes are on the crystal's structure and ground state.", "The crystal lies 7 meV per atom above another structure of this formula, one from the Materials Project in space group I4/m.", "Its Eu has a moment of about 6 μB, which marks it as trivalent, or nearly so. The real trivalent ion has no moment in its ground state, since its orbital moment, which is left out here, cancels its spin. r²SCAN also puts its one empty majority-spin 4f level at or just above the Fermi level, which closes any real gap or makes it far too narrow.", "The magnetic order is undecided, since the lowest states are too close to rank with confidence.", "The gap depends on the order: in r²SCAN and on the same k-points, another state, with opposed spins and no net moment, has a gap that is 0.06 eV wider.", "A distortion to a lower symmetry strains the crystal by up to 0.5% and shifts atoms by up to 0.01 Å, which is averaged out in the structure that is given."]}, "run_times": {"this_property": ["HSE06 single point (10 atoms, 4×4×4 k-mesh, spin-polarised): 17 s on 16 vCPUs (Intel Xeon).", "HSE06 DFPT permittivity and Born charges with their ground state (10 atoms, 4×4×4 k-mesh, further k-points of its own for the field's response, spin-polarised): 3.6 min on 32 vCPUs (Intel Xeon).", "Together these used 2.0 vCPU-hours."]}}